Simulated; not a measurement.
{"formula": "YOF", "space_group": "R-3m", "property": "point defect", "of": {"defect": "F vacancy"}, "method": {"name": "DD-RSH-CAM supercell at one k-point, with the atoms relaxed from where r²SCAN left them after a search in PBEsol, and corrected for its size, with r²SCAN's changes of energy in a larger supercell of 132 atoms", "program": "VASP 6.6.1, with our DFT code for the band gap and the permittivities, and pydefect 0.10.1 for the correction", "known_error": "Seven anion vacancies' levels were 0.2 eV from measured ones on average; those tests had no larger supercell and no relaxation in the hybrid."}, "notes": ["Charges from +1 to −3 were calculated, in a supercell of 66 atoms whose images lie 10.0 Å apart. There, at one mean-value k-point, away from Γ, VASP relaxed ten defect structures with PBEsol, and then, with r²SCAN, the best at each charge that the defect held. A relaxation stops, often at its first step in the second functional, once it is predicted to gain under 4 meV more in the first or 8 meV in the second, and that gain is counted. One that runs out of steps may have up to 50 meV left. The size correction (after Kumagai and Oba) uses a static permittivity of 11.7 to 12.5 by axis.", "In our tests on nine oxides of Zn, Cd or main-group metals, DD-RSH-CAM's gap was always wider than the measured one, by 0.7 eV on average. So this gap may be too wide, and levels may lie nearer one edge or both than is given.", "The remaining notes are on the crystal's structure and ground state.", "The gap in r²SCAN is typically 20 to 30% too narrow, by our tests."], "caution": "Some of these results are doubtful; see the notes after them.", "structure": {"cell": {"a": 3.797, "c": 18.905}, "sites": [["Y", "6c", 0, 0, 0.2415], ["O", "6c", 0, 0, 0.1213], ["F", "6c", 0, 0, 0.3696]], "relaxed_in": "r²SCAN", "starting_structure": "a measured one from the Crystallography Open Database"}, "values": {"host_band_gap_eV": 8.53, "stable_charges": [1, 0, -1], "further_charges_may_be_stable": true, "transition_levels": [{"charges": "+1/0", "above_valence_band_eV": 6.5, "below_conduction_band_eV": 2.03}, {"charges": "0/-1", "above_valence_band_eV": 6.91, "below_conduction_band_eV": 1.62}], "capture_of_a_carrier": {"charge_before": 0, "captures": "hole", "zero_phonon_line_eV": 6.5, "relaxation_energy_eV": 1.73, "mean_phonon_energy_meV": 44, "huang_rhys_factor": 39.1, "classical_barrier_to_nonradiative_capture_eV": 3.29, "emission_peak_if_radiative_eV": 4.77, "emission_width_at_300_K_eV": 0.78}}, "ground_state": {"method": "r²SCAN", "program": "our DFT code", "energy_above_hull_meV_per_atom": 0, "magnetic_order": "none"}, "notes_on_the_results": {"notes": ["VASP then relaxed the perfect cell and five of the defect's structures in DD-RSH-CAM, on the same lattice. The perfect cell's atoms moved by up to 0.02 Å, which gained 0.03 eV, and the defect's structures were given the same moves beforehand. The valence-band top is the perfect cell's highest level, moved by r²SCAN's step from its k-point to the true top, and the gap of 8.5 eV is DD-RSH-CAM's by our DFT code. DD-RSH-CAM's share of exact exchange falls from 100% at short range to 31% at long range, which is the inverse of the crystal's electronic permittivity, and is half way between at 0.3 Å.", "The study in r²SCAN has these doubts. A charge more negative than −1 would be unusual for this defect, and isn't counted. Its last electrons may be trapped on the host's atoms beside it. With the Fermi level at the valence-band top, O on F's site and a distant vacancy of O together cost 1.9 eV less, so there this vacancy may turn into such a pair. Whether a charge more negative than −1 is stable isn't known, since that turns on an energy that this method can't give. The hybrid started only from its structures, so a level beside a charge of −2 isn't settled here either.", "With r²SCAN, VASP also relaxed the states that are stable or nearly so in a larger supercell, of 132 atoms whose images lie 12.8 Å apart, and corrected them likewise. That changed their energies by −0.03 eV at +1, +0.01 eV at 0, +0.01 eV at −1, +0.05 eV at −2 and +0.16 eV at −3. DD-RSH-CAM wasn't run in that cell, and its energies at those charges are given the same changes. A still larger cell might move a level by up to as much again, either way.", "As the Fermi level rises through the gap, the defect's charge seems to go from +1 to 0, then −1, then −2, then −3. (+1/0) lies 6.50 eV above the valence-band top and 2.03 eV below the conduction-band bottom. (0/−1) lies 6.91 eV above the valence-band top and 1.62 eV below the conduction-band bottom. (−1/−2) isn't settled, and came out 7.65 eV above the valence-band top and 0.89 eV below the conduction-band bottom. (−2/−3) isn't settled, and came out 8.00 eV above the valence-band top and 0.54 eV below the conduction-band bottom.", "Counting from the valence-band top, the study from r²SCAN's energies, in HSE06's gap of 6.6 eV, has (+1/0) at 5.16 eV; (0/−1) at 5.67 eV; (−1/−2) at 6.32 eV; (−2/−3) at 6.57 eV. That puts (+1/0) 1.49 eV, (0/−1) 0.98 eV, (−1/−2) 0.32 eV and (−2/−3) 0.07 eV below HSE06's conduction-band bottom. Not all of that study's levels are settled.", "At a charge of +1, its 4 nearest Y (at first 2.43 Å away) move about 0.1 Å outwards, its 3 nearest F (at first 2.59 Å away) move about 0.35 Å inwards, and its 3 nearest O (at first 2.72 Å away) move about 0.1 Å inwards. At a charge of 0, with one unpaired electron and 73% of the atoms' spin on four Y, its 4 nearest Y (at first 2.43 Å away) move by under 0.05 Å on average, its 3 nearest F (at first 2.59 Å away) move about 0.05 Å inwards, and its 3 nearest O (at first 2.72 Å away) move by under 0.05 Å on average. At a charge of −1, its 4 nearest Y (at first 2.43 Å away) move about 0.1 Å inwards, its 3 nearest F (at first 2.59 Å away) move about 0.05 Å outwards, and its 3 nearest O (at first 2.72 Å away) move about 0.05 Å outwards. At a charge of −2, with one unpaired electron and 68% of the atoms' spin on six Y, its 4 nearest Y (at first 2.43 Å away) move about 0.15 Å inwards, its 3 nearest F (at first 2.59 Å away) move about 0.05 Å outwards, and its 3 nearest O (at first 2.72 Å away) move about 0.1 Å outwards. At a charge of −3, its 4 nearest Y (at first 2.43 Å away) move about 0.15 Å inwards, its 3 nearest F (at first 2.59 Å away) move about 0.05 Å outwards, and its 3 nearest O (at first 2.72 Å away) move about 0.1 Å outwards.", "The defect's own relaxation in DD-RSH-CAM gained 0.01 eV at +1, 0.00 eV at 0, 0.02 eV at −1, 0.02 eV at −2 and 0.04 eV at −3.", "At a charge of 0 the defect can capture a hole from the valence-band top, which frees 6.50 eV. The atoms then move, by 3.6 amu^½ Å in mass-weighted distance, and give 1.73 eV to phonons, so the emission peaks at 4.77 eV. Of that relaxation, 0.54 eV is the correction for the cell's size, mostly for the ions' polarisation beyond it. The motion and its forces are only those within the cell. By the forces that set off that motion, the phonons' mean energy is 44 meV, and so the Huang–Rhys factor is 39. That makes the band 0.65 eV wide at half its height in the cold, and 0.78 eV at 300 K. The two states' parabolas cross 3.3 eV up, which is the classical barrier to capture without light. Any error in DD-RSH-CAM's gap passes into these energies. Stiff modes rule the phonons' mean energy, so the Huang–Rhys factor is a lower bound. This hybrid's light wasn't checked against measurement."]}, "run_times": {"this_property": ["Our DFT code, r²SCAN DFPT permittivity and Born charges with their ground state (6 atoms, 108 k-points, 108-point k-mesh for the density and further k-points of its own for the field's response): 13 s on 4 vCPUs (Intel Xeon Platinum 8375C).", "Our DFT code, RPA@r²SCAN dielectric matrix at one q-point with its ground state (6 atoms, 4 k-points, 706 empty bands, 150 eV screening cutoff): 6 s on 4 vCPUs (Intel Xeon).", "Our DFT code, DD-RSH-CAM single point (6 atoms, 64 k-points): 18 s on 16 vCPUs (AMD EPYC).", "Our DFT code, DD-RSH-CAM's screened stand-in single point with band energies (6 atoms, 64 k-points, bands at 4 k-points): 10 s on 16 vCPUs (AMD EPYC).", "Our DFT code, r²SCAN single point (6 atoms, 108 k-points): 3 s on 4 vCPUs (AMD EPYC).", "Our DFT code, HSE06 single point with band energies (6 atoms, 64 k-points, bands at 4 k-points): 24 s on 16 vCPUs (Intel Xeon).", "Our DFT code, r²SCAN single point with band energies (6 atoms, 256 k-points, bands at 4 k-points): 3 s on 4 vCPUs (AMD EPYC).", "Our DFT code, r²SCAN DFPT Γ-point phonons, permittivity and Born charges with their ground state (6 atoms, 108 k-points, 108-point k-mesh for the density and further k-points of its own for the field's response): 9 s on 4 vCPUs (AMD EPYC).", "pydefect, finite-size charge corrections, 21 runs: 2 to 3 s each on 4 vCPUs, summing to 51 s.", "Its runs, timed or not, include those on the perfect crystal, and the semilocal search for the defect's structures."]}}